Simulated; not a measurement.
{"formula": "Ag2MgGeS4", "space_group": "I-4", "property": "elastic stiffness", "method": {"name": "r²SCAN, from the stresses under strains of about 1% with the atoms relaxed, at 0 K", "program": "dft", "known_error": "In our tests of r²SCAN on semiconductors and insulators without moments, the bulk modulus was typically 6% from the measured one (167 crystals), and the shear modulus 4%, mostly too high (57)."}, "notes": ["The constants are the independent ones, in Voigt's notation, with x along a and y in the plane of a and b.", "The first three moduli are a polycrystal's, as Hill's means of Reuss's and Voigt's bounds, and they give the sound speeds and the Debye temperature. The hydrostatic bulk modulus is a single crystal's, in the limit of zero pressure. The minimum conductivity is Cahill's estimate of what vibrations alone would carry in the same solid fully disordered, at high temperature, and isn't the crystal's.", "An elastically stable crystal can still have unstable vibrations.", "The remaining notes are on the crystal's structure and ground state.", "r²SCAN puts Cu's and Ag's filled d levels too high, so such a compound's gap is typically 0.6 to 1.1 eV too narrow, and can close."], "structure": {"cell": {"a": 5.756, "c": 10.804}, "sites": [["Ag", "2a", 0, 0, 0], ["Ag", "2c", 0, 0.5, 0.25], ["Mg", "2b", 0, 0, 0.5], ["Ge", "2d", 0, 0.5, 0.75], ["S", "8g", 0.217, 0.269, 0.6314]], "relaxed_in": "r²SCAN", "starting_structure": "a calculated one, made by putting other elements into a structure from the Materials Project or the Crystallography Open Database and relaxing it with the learned potential PET-OMat"}, "values": {"bulk_modulus_GPa": 60.5, "shear_modulus_GPa": 16.3, "young_modulus_GPa": 44.9, "poisson_ratio": 0.38, "elastically_stable": true, "elastic_constants_GPa": {"C11": 75.7, "C12": 53.6, "C13": 53.5, "C33": 72.2, "C44": 20.2, "C66": 25.8, "C16": 0.2}, "density_g_per_cm3": 4.09, "hydrostatic_bulk_modulus_GPa": 60.5, "bulk_modulus_bounds_GPa": [60.5, 60.5], "shear_modulus_bounds_GPa": [15.2, 17.4], "universal_anisotropy_index": 0.75, "bulk_over_shear_modulus": 3.71, "young_moduli_along_x_y_z_GPa": [30.7, 30.7, 27.9], "linear_compressibilities_along_x_y_z_per_TPa": [5.18, 5.18, 6.18], "longitudinal_sound_speed_km_per_s": 4.48, "transverse_sound_speed_km_per_s": 2.0, "mean_sound_speed_km_per_s": 2.25, "debye_temperature_K": 238, "minimum_lattice_thermal_conductivity_W_per_m_K": 0.59}, "ground_state": {"method": "r²SCAN", "program": "dft", "energy_above_hull_meV_per_atom": 3, "magnetic_order": "none"}, "run_times": {"this_property": ["r²SCAN relaxation in a fixed cell for the elastic constants, 4 runs (8 atoms, 5×5×5 k-mesh): from 19 s (5 steps) to 37 s (7 steps) on 16 vCPUs (AMD EPYC), summing to 1.7 min.", "r²SCAN relaxation in a fixed cell for the elastic constants (8 atoms, 5×5×5 k-mesh, 2 steps): 13 s on 4 vCPUs (AMD EPYC).", "Together these used 28 vCPU-minutes."]}}